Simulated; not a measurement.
{"formula": "BaDy2CoO5", "space_group": "Pnma", "property": "electric field gradients and quadrupole couplings", "method": {"name": "r²SCAN+U (U = 2.3 eV on Co)", "program": "our DFT code", "known_error": "In our tests on 74 crystals, none a known magnet or with a U, 83 quadrupole couplings lay typically 10% from the measured ones, but small ones can be far off, and in four salts with nearly degenerate d orbitals Fe's Mössbauer splittings were mostly 1.6 to 3 times too large."}, "notes": ["The gradients are for atoms at rest. Vzz is the tensor's principal value of largest size. A coupling is the size of eQVzz/h, for the isotope's tabulated quadrupole moment Q (Stone, IAEA, INDC(NDS)-0833, 2021). A site's number counts its element's sites in the structure's order.", "The gradients are those of the magnetic state, whose order, uneven filling of the orbitals or slight distortion can give a site a gradient or an asymmetry that the structure's symmetry forbids. Where it makes a site's atoms differ, the largest is given. An NQR line leaves out the hyperfine field of that order, which would split it.", "Any hyperfine field from the 4f moments of Dy is left out.", "The remaining notes are on the crystal's structure and ground state.", "Dy is calculated as trivalent, with its 4f electrons held in the core, so their moment and levels are left out. Its PAW file is pslibrary's, regenerated with an added f projector that was set by agreement with VASP.", "In our tests on oxides, the gap in r²SCAN with a U missed measured ones by 0.5 eV on average, and was about as often too wide as too narrow.", "r²SCAN+U can choose the wrong magnetic order, or give one to a crystal that really has none."], "caution": "Some of these results are doubtful; see the notes after them.", "structure": {"cell": {"a": 12.277, "b": 5.713, "c": 7.062}, "sites": [["Ba", "4c", 0.099, 0.25, 0.0786], ["Dy", "4c", 0.2082, 0.25, 0.6208], ["Dy", "4c", 0.4256, 0.25, 0.9013], ["Co", "4c", 0.3469, 0.25, 0.307], ["O", "4c", 0.3981, 0.25, 0.5756], ["O", "8d", 0.0654, 0.5037, 0.6672], ["O", "8d", 0.2248, 0.0016, 0.3608]], "relaxed_in": "r²SCAN+U (U = 2.3 eV on Co)", "starting_structure": "a calculated one from the Materials Project"}, "values": {"sites": {"Ba": {"Vzz_1e21_V_per_m2": 10.5, "asymmetry": 0.02, "isotope": "137Ba", "quadrupole_coupling_size_MHz": 59.9, "highest_NQR_line_MHz": 30.0}, "Dy1": {"Vzz_1e21_V_per_m2": null}, "Dy2": {"Vzz_1e21_V_per_m2": null}, "Co": {"Vzz_1e21_V_per_m2": 9.6, "asymmetry": 0.54, "Vzz_axis": "at 13° to its shortest bond (to O)", "isotope": "59Co", "quadrupole_coupling_size_MHz": 97.5, "highest_NQR_line_MHz": 20.2}, "O1": {"Vzz_1e21_V_per_m2": 2.88, "asymmetry": 0.63, "isotope": "17O", "quadrupole_coupling_size_MHz": 1.78, "highest_NQR_line_MHz": 0.5}, "O2": {"Vzz_1e21_V_per_m2": -2.33, "asymmetry": 0.87, "isotope": "17O", "quadrupole_coupling_size_MHz": 1.44, "highest_NQR_line_MHz": 0.389}, "O3": {"Vzz_1e21_V_per_m2": 2.04, "asymmetry": 0.84, "isotope": "17O", "quadrupole_coupling_size_MHz": 1.26, "highest_NQR_line_MHz": 0.343}}}, "ground_state": {"method": "r²SCAN+U", "program": "our DFT code", "energy_above_hull_meV_per_atom": 0, "magnetic_order_without_4f_moments": "antiferromagnetic"}, "notes_on_the_results": {"notes": ["In 10²¹ V/m², Vzz comes out as +5.51 (asymmetry 0.61) at Dy1 and −1.81 (asymmetry 0.33) at Dy2. That isn't given as a value, since the 4f electrons are frozen as a round shell, which leaves out their own gradient.", "By Löwdin's projections, Co's d orbitals hold 7.25 electrons, and dxy + dx²−y² − (dxz + dyz)/2 − dz² is +0.20, with z along the axis of Vzz. These counts move charge from anions to cations, so they compare only between sites with like neighbours, and to about 0.03 electron. A positive imbalance makes Vzz more positive, but uneven p orbitals, which aren't counted, often outweigh it.", "Where the asymmetry is near 1, Vzz's sign and axis say little.", "The remaining notes are on the crystal's structure and ground state.", "The electrons with a U may settle in several states, and this is the lowest that a search found in this cell."]}, "run_times": {"this_property": ["Our DFT code, r²SCAN+U single point with electric field gradients (72 atoms, 48 k-points, spin-polarised): 2.9 min on 16 vCPUs (AMD EPYC).", "Our DFT code, r²SCAN+U single point (72 atoms, 48 k-points, spin-polarised): 4.7 min on 16 vCPUs (AMD EPYC).", "Together these used 2.0 vCPU-hours."]}}